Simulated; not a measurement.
{"formula": "RbCeS2", "space_group": "R-3m", "property": "dielectric response", "method": {"name": "r²SCAN+rVV10 finite displacements for the vibrations and the Born charges, by forces and Berry phases, and HSE06 perturbation theory for the electronic permittivity, at 0 K, in its magnetic order", "program": "our DFT code", "known_error": "In our tests of this method on magnetic insulators in which HSE06 gave a value, most of them with a U, the electronic permittivity was typically 5% from the measured one (12 crystals, whose mean errors reached 10%), and the static one typically 7% (15, many measured at room temperature, whose mean errors reached 21%)."}, "notes": ["Perturbation theory here doesn't take r²SCAN with spin, so the electronic permittivity is HSE06's, on the same structure.", "The indices and the reflectance, at normal incidence, hold well below the gap and above the vibrations, and the polarisability is by Clausius and Mossotti's relation. A single permittivity is a mean over directions, and the single index and the reflectance follow from the mean electronic permittivity. The principal indices are listed lowest first, and the birefringence is their spread.", "Tensors have x along a and y in the plane of a and b, and a Born tensor is that of the atom at its site's listed position, with a row for each direction of the field.", "The listed frequencies are harmonic, at Γ and transverse, with each degenerate set given once. Stability away from Γ wasn't calculated.", "The remaining notes are on the crystal's structure and ground state.", "r²SCAN leaves the 4f electron of trivalent Ce at the Fermi level, which can make an insulator a metal. A partly filled 4f shell has several states in r²SCAN, and a calculation can end in one that is up to 0.1 eV per atom above the lowest.", "r²SCAN+rVV10 can choose the wrong magnetic order, or give one to a crystal that really has none."], "caution": "Some of these results are doubtful; see the notes after them.", "values": {"static_permittivity": 10.7, "electronic_permittivity": 4.27, "ionic_permittivity": 6.47, "refractive_index": 2.07, "principal_refractive_indices": [1.92, 2.137, 2.137], "birefringence": 0.216, "reflectance_below_the_gap": 0.121, "electronic_polarisability_Å3_per_formula_unit": 14.7, "static_permittivity_tensor": [[12.6, 0, 0], [0, 12.6, 0], [0, 0, 7.01]], "electronic_permittivity_tensor": [[4.56, 0, 0], [0, 4.56, 0], [0, 0, 3.69]], "born_charges_e": [{"site": "Rb", "mean": 1.26, "tensor": [[1.03, 0, 0], [0, 1.03, 0], [0, 0, 1.72]]}, {"site": "Ce", "mean": 3.51, "tensor": [[4.31, 0, 0], [0, 4.31, 0], [0, 0, 1.92]]}, {"site": "S", "mean": -2.39, "tensor": [[-2.67, 0, 0], [0, -2.67, 0], [0, 0, -1.82]]}], "infrared_active_frequencies_cm-1": [74, 120, 174, 224], "permittivity_that_each_adds": [0.0, 0.52, 5.36, 0.59], "other_optical_frequencies_cm-1": [194, 249], "highest_polar_longitudinal_frequency_cm-1": 290}, "structure": {"cell": {"a": 4.243, "c": 22.773}, "sites": [["Rb", "3a", 0, 0, 0], ["Ce", "3b", 0, 0, 0.5], ["S", "6c", 0, 0, 0.2331]], "relaxed_in": "r²SCAN+rVV10", "starting_structure": "a measured one from the Crystallography Open Database"}, "ground_state": {"method": "r²SCAN+rVV10", "program": "our DFT code", "energy_above_hull_meV_per_atom": 0, "magnetic_order": "ferromagnetic", "kind_of_order_is_decided_in_this_method": false}, "repeats": [{"of": "the dielectric response", "report": ["The electronic permittivity wasn't repeated. The repeat of the ions' part gave nothing. In r²SCAN+rVV10 the least direct gap is only 0.82 eV, and under 1 eV VASP's response needs more k-points than we give it time for.", "The Born charges weren't repeated either, so only the lowest and highest transverse frequencies count as repeated.", "VASP calculated the vibrations at Γ from displacements in r²SCAN+rVV10, for the crystal as our DFT code relaxed it, in its magnetic order.", "Optical vibrations at Γ in cm⁻¹, each with the element that has the largest share of its kinetic energy: 74 (×2, 69% Rb), 121 (70% Rb), 175 (×2, 75% S), 194 (×2, 100% S), 225 (68% S), 250 (100% S). In a polar crystal these are the transverse frequencies."]}], "notes_on_the_results": {"notes": ["Of the 6.47 that the ions add to the mean permittivity, 5.36 comes from the vibration at 174 cm⁻¹ (kinetic energy 75% S and 23% Ce) and 0.59 from that at 224 cm⁻¹ (67% S and 33% Ce). The lowest vibration that adds 0.1 or more is at 120 cm⁻¹ (70% Rb, 19% Ce and 10% S), and adds 0.52. The polar vibrations' mean frequency, weighted by what each adds and taken over inverse squares, is 170 cm⁻¹.", "The lowest optical vibration's kinetic energy is 69% Rb and 29% Ce, and the highest one's 100% S.", "Where the gap without exact exchange is narrow or closed, as it is here, HSE06's electronic permittivity can be far off.", "The structure's symmetry forbids piezoelectricity.", "For comparison, the crystal was relaxed again and calculated wholly in PBEsol, with a U of 4 eV on Ce, without dispersion forces. Its volume there is 1.3% smaller. Its gap on the k-mesh is then 2.29 eV. That gives a mean electronic permittivity of 4.93 and a static one of 12.8, with the lowest vibration at 69 cm⁻¹. That relaxation, and any run in PBEsol with phonons or Berry phases, count in this record's times, but not in its values.", "The remaining notes are on the crystal's structure and ground state.", "The magnetic order is undecided, since the lowest states are too close to rank with confidence.", "The gap depends on the order: in r²SCAN+rVV10 and on the same k-points, another state, with opposed spins and no net moment, has a gap that is 0.07 eV wider.", "Beside the open 4f shell of trivalent Ce, the gap in r²SCAN+rVV10 usually opens at the 4f levels, and one of this size was typically a third of HSE06's in our tests."]}, "run_times": {"this_property": ["Our DFT code, r²SCAN+rVV10 finite-difference Γ-point phonons with their ground state (4 atoms, 242 k-points, spin-polarised): 1.7 min on 16 vCPUs (AMD EPYC).", "Our DFT code, r²SCAN+rVV10 single point with Berry-phase polarisation (4 atoms, 9×9×9 k-mesh, spin-polarised): 52 s on 4 vCPUs (AMD EPYC).", "Our DFT code, r²SCAN+rVV10 single point with Berry-phase polarisation, 4 runs (4 atoms, 9×9×9 k-mesh, spin-polarised): 36 to 50 s each on 16 vCPUs (AMD EPYC), summing to 3.0 min.", "Our DFT code, HSE06 single point (4 atoms, 64 k-points, spin-polarised): 28 s on 16 vCPUs (AMD EPYC).", "Our DFT code, HSE06 DFPT permittivity and Born charges with their ground state (4 atoms, 64 k-points, 256-point k-mesh for the field's response in a reduced basis, 1,152-point k-mesh for the sum of the electric susceptibility, 3×3×3 k-mesh for the exact exchange in that response, spin-polarised): 18 min on 32 vCPUs (AMD EPYC).", "Our DFT code, PBEsol+U single point, 9 runs (4 atoms, spin-polarised): from 4 s (49 k-points, light settings) to 82 s (81 k-points) on 4 vCPUs (AMD EPYC), summing to 5.1 min.", "Our DFT code, PBEsol+U search for the lowest filling of the orbitals, 2 runs (4 atoms, 25 k-points, spin-polarised, light settings): 3 to 35 s each on 4 vCPUs (AMD EPYC).", "Our DFT code, PBEsol+U relaxation (4 atoms, 81 k-points, spin-polarised, 5 steps): 21 s on 4 vCPUs (AMD EPYC).", "Our DFT code, PBEsol+U single point with band energies, 2 runs (4 atoms, 392 k-points, spin-polarised): 11 s (bands at 8 k-points) and 18 s (bands at 68 k-points) on 4 vCPUs (AMD EPYC).", "Our DFT code, PBEsol+U DFPT Γ-point phonons, permittivity and Born charges with their ground state (4 atoms, 196 k-points, 256-point k-mesh for the field's response in a reduced basis, 672-point k-mesh for the sum of the electric susceptibility, spin-polarised): 97 s on 16 vCPUs (AMD EPYC).", "Together these used 12 vCPU-hours."]}}